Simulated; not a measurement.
{"formula": "V6GaSn", "space_group": "Pm-3", "property": "optical response and colour of a metal", "method": {"name": "r²SCAN", "program": "dft", "known_error": "In our tests on 21 metals, its reflectance near 633 nm missed the measured one by 4 percentage points in the median, but by 19 to 28 in copper, TiN and AuAl₂, and in an earlier test by 38 in VN."}, "notes": ["The spectrum is that of independent particles, without local fields or spin–orbit coupling. The free electrons' damping isn't calculated, but taken as 0.1 eV. The transitions between bands are smeared by 0.1 eV, and their lifetimes, which would smooth peaks and dips, are left out.", "A reflectance is a flat surface's at normal incidence, and the colour is that of its mirror reflection in daylight. They and ε are means over polarisations. The film is free-standing and has that mean ε, and the sunlight is AM1.5G. The sphere is far smaller than the wavelength, and a value for a range is a mean over photon energy. The dip is the lowest clear local minimum from 390 to 750 nm, and its place is only rough.", "These are the figures of the magnetic order that is given, and can change much with that order. The plasma energy and colour can be far off if the moments are false. Its magnetic order, with its orbitals, has less symmetry than the structure, and so adds to any difference between polarisations. Domains, or warmth, would average that part out.", "The lowest plasmon is taken as the first energy at which ε₁ rises through zero with an ε₂ under 2, or under 5 if that zero is sharp. The strongest peak of energy loss can lie far higher. Over 8 eV ε₁ often grazes zero, so the plasmon can be many eV wide, and another zero could have counted. Its energy hasn't been tested against measurement.", "The remaining notes are on the crystal's structure and ground state.", "r²SCAN can give a metal moments that are too large, or that the real one lacks, and can choose the wrong order."], "caution": "The crystal's structure or ground state is in some doubt; see the notes after the results.", "values": {"unscreened_plasma_energy_of_free_electrons_eV": 1.92, "lowest_plasmon_eV": 18.61, "interband_onset_eV": null, "reflectance_percent": {"450 nm": 55, "550 nm": 58, "633 nm": 54, "650 nm": 54}, "permittivity_at_633_nm": {"ε1": 9.1, "ε2": 27}, "dip_in_reflectance": {"wavelength_nm": 660, "reflectance_percent": 54}, "interband_ε2": {"0.5 eV": 56, "0.75 eV": 53, "1 eV": 39, "1.25 eV": 35, "1.5 eV": 28, "2 eV": 28, "3 eV": 20, "5 eV": 9.1}, "colour_CIELAB": {"L*": 80, "a*": -2, "b*": 2, "C*": 3}, "sunlight_absorbed_by_an_opaque_piece_percent": 43, "daylight_through_a_10_nm_film_percent": 16, "width_of_hyperbolic_range_eV": null, "absorption_of_a_small_sphere_in_water_um2_per_um3": {"400 to 700 nm": 11, "700 to 1350 nm": 4.1}, "mean_interband_ε2_from_800_to_2500_nm": 42}, "structure": {"cell": {"a": 4.927}, "sites": [["V", "6f", 0.2433, 0, 0.5], ["Ga", "1a", 0, 0, 0], ["Sn", "1b", 0.5, 0.5, 0.5]], "relaxed_in": "r²SCAN", "starting_structure": "a calculated one from the Materials Project"}, "ground_state": {"method": "r²SCAN", "program": "dft", "energy_above_hull_meV_per_atom": 35, "magnetic_order": "antiferromagnetic"}, "notes_on_the_results": {"notes": ["The mean ε₁ first rises through zero at 0.17 eV, but with an ε₂ of 93 that is too damped to count as a plasmon. The lowest zero that is sharp, or has little loss, is the plasmon at 18.61 eV.", "Up to 8 eV, the mean ε₂ of the transitions between bands has a local peak of 56 at 0.5 eV. It is already over 1 at 0.3 eV, the lowest energy that is looked at, so no onset is given. A clear window, in which it stays under 1 just above the plasmon, is looked for only where the plasmon lies under 5 eV.", "At 633 nm, depending on the polarisation, the reflectance runs from 50 to 56%, a contrast of 7 points by the unrounded values.", "The absorption of a small sphere of it in water has no strong, clear peak between 0.5 and 5 eV, but rises to 59 μm² per μm³ by 5 eV. The sphere's plasmon needs ε₁ near −3.5 and a small ε₂.", "From 2.19 eV to 2.99 eV, ε₁ is negative for one polarisation and positive for another, and that is the widest of several such stretches. But to count as hyperbolic it has to be larger in size than ε₂ in both, and no such range is 0.05 eV wide. Within that stretch it comes nearest at 2.60 eV, where ε is −3.0 + 21i at 35° from a and 3.5 + 23i at 55° from a.", "The order of its spins splits polarisations that the structure makes alike, so its contrast between polarisations and any hyperbolic range may owe something to that order, and aren't given as values.", "The remaining notes are on the crystal's structure and ground state.", "In its magnetic order, a distortion strains the crystal by up to 0.6% and shifts atoms by up to 0.05 Å, which is averaged out in the structure that is given."]}, "run_times": {"this_property": ["r²SCAN single point with independent-particle optics (8 atoms, 686 k-points, 120 bands, k·p interpolation between the k-points, spin-polarised): 87 s on 16 vCPUs (AMD EPYC)."]}}